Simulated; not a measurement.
{"formula": "Y5Rh2", "space_group": "C2/c", "property": "electric field gradients and quadrupole couplings", "method": {"name": "r²SCAN", "program": "dft", "known_error": "In our tests on 74 crystals, none a known magnet or with a U, 83 quadrupole couplings lay typically 10% from the measured ones, but small ones can be far off, and in four salts with nearly degenerate d orbitals Fe's Mössbauer splittings were mostly 1.6 to 3 times too large."}, "notes": ["The gradients are for atoms at rest. Vzz is the tensor's principal value of largest size. A site's number counts its element's sites in the structure's order.", "The gradients are those of the magnetic state, whose order, uneven filling of the orbitals or slight distortion can give a site a gradient or an asymmetry that the structure's symmetry forbids. Where it makes a site's atoms differ, the largest is given."], "caution": "Some of these results are doubtful; see the notes after them.", "values": {"sites": {"Y1": {"Vzz_1e21_V_per_m2": -2.99, "asymmetry": 0.03}, "Y2": {"Vzz_1e21_V_per_m2": -5.03, "asymmetry": 0.42}, "Y3": {"Vzz_1e21_V_per_m2": -6.04, "asymmetry": 0.53}, "Rh": {"Vzz_1e21_V_per_m2": 8.84, "asymmetry": 0.67, "Vzz_axis": "at 13° to its shortest bond (to Y)"}}}, "structure": {"cell": {"a": 16.158, "b": 6.462, "c": 7.15, "beta": 96.92}, "sites": [["Y", "4e", 0, 0.0724, 0.25], ["Y", "8f", 0.0943, 0.3896, 0.9147], ["Y", "8f", 0.2173, 0.0666, 0.3162], ["Rh", "8f", 0.1109, 0.2114, 0.5737]], "relaxed_in": "r²SCAN", "starting_structure": "a calculated one from the Open Quantum Materials Database"}, "ground_state": {"method": "r²SCAN", "program": "dft", "energy_above_hull_meV_per_atom": 0, "magnetic_order": "ferromagnetic", "kind_of_order_is_decided_in_this_method": false}, "notes_on_the_results": {"notes": ["By Löwdin's projections, Rh's d orbitals hold 8.47 electrons, and dxy + dx²−y² − (dxz + dyz)/2 − dz² is +0.01, with z along the axis of Vzz. These counts move charge from anions to cations, so they compare only between sites with like neighbours, and to about 0.03 electron. A positive imbalance makes Vzz more positive, but uneven p orbitals, which aren't counted, often outweigh it.", "At Y1, Y2 and Y3, a coarser mesh of k-points may change the gradient by up to a quarter, or by 0.04 × 10²¹ V/m² where it is small.", "The remaining notes are on the crystal's structure and ground state.", "DFT often gives a metal weak moments that the real one lacks, so this one's may not be real."]}, "run_times": {"this_property": ["r²SCAN single point with electric field gradients, 2 runs (14 atoms, spin-polarised): 81 s (240 k-points) and 2.3 min (540 k-points) on 16 vCPUs (AMD EPYC).", "r²SCAN single point (14 atoms, 240 k-points, spin-polarised): 87 s on 16 vCPUs (AMD EPYC).", "Together these used 82 vCPU-minutes."]}}